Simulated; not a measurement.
{"step": "HCOO* → HCO* + O*", "face": "Ir(111)", "about": "Part of a network of reactions for the thermal atomic layer deposition of Ir on itself. The slab was cut from the crystal at rev-vdW-DF2's lattice (a = 3.859 Å), and is 11.1 Å thick, with its lowest 67% of atoms held. In rev-vdW-DF2's tests of this slab with Cl, CO and an adatom, a finer k-mesh than the energies' moved an energy of adsorption by up to 0.02 eV (1.0%), a wider cell (where the site was the same) by 0.05 eV (2.3%), and more held layers by 0.06 eV (2.9%), where the percentages are of those energies' mean size.", "method": "Plane-wave PAW DFT in our DFT code. rev-vdW-DF2 made the structures and vibrations, from starts that learned potentials proposed, and r²SCAN+rVV10, optB88-vdW and RPBE are single points on those structures. optB88-vdW is close kin to rev-vdW-DF2, so their agreement shows little, and RPBE has no dispersion, so it binds large fragments too weakly. A star marks what is adsorbed. Each fragment is alone in its cell on a clean face, where a film that grows is crowded and rough. Energies are electronic, with no zero-point energy unless they say so. The slab is Ir96, with its lowest 64 atoms held, in a cell of 1.03 nm² by 27.5 Å, with a dipole correction. Its k-mesh is 2×2 shifted for structures and 3×3 shifted for energies, which are extrapolated from a Gaussian smearing of 0.2 eV. Each energy had a search for lower electronic states. rev-vdW-DF2's also tested for a magnet, and the other methods have spin only where it found one. Wavenumbers are with the slab held still, so by the reduced mass the stretch of a bond to one of its atoms is too low, by up to about half where that atom is much the lighter. Reactants and products are each at their lowest found, and apart, from runs that aren't among those timed here. Atoms count as bonded within 1.22 times the sum of their covalent radii plus 0.1 Å, and hollows of different stacking aren't told apart.", "search": "The learned potential PET-MAD began 18 scans and 40 guesses with the bonds half made, and refined the lowest, which it also tried at 24 other places. Another learned potential climbed from 32 copies of the lowest tops. DFT tried 3 of the lowest paths, and a lower one may exist. Moves between sites and conformers are taken to be faster than the step. One calculator jumped between all these structures, which is the likely cause of any warning on its trajectory's energy.", "known_errors": ["Against 15 barriers of small molecules on Ru, Rh, Ir and NiAl, derived from measurements (three are those of functionals that match molecular beams, one of them RPBE), the mean absolute error was 0.41 eV (46% of the mean size) in rev-vdW-DF2, 0.50 (55%) in r²SCAN+rVV10, 0.35 (39%) in optB88-vdW and 0.16 (18%) in RPBE. On average rev-vdW-DF2 put the 7 from the gas 0.56 eV (77%) too low, the 5 splittings on the surface 0.29 eV (31%) too low and the 3 recombinations 0.28 eV (22%) too high. In rev-vdW-DF2, 29 differences between them of over 0.2 eV (0.87 on average) were 58% off, and 86% had the right sign. So rev-vdW-DF2 missed our pass mark (0.2 eV and 25%, with differences under 50% off and 85% right in sign). RPBE met it. Trends between faces are barely tested. No measured case had a halogen, a precursor or a large ligand, or was on Mo or a silicide.", "A random 162 steps were searched again on PET-MAD alone, about three times as hard and from another seed. In rev-vdW-DF2 its top was over 0.1 eV lower (about 14% of a typical barrier) in 24, and that much higher in 11. Only 10 of the lower ones were converged saddles that lead to the products, and those were at most 0.5 eV lower.", "As a test of the program alone, VASP made r²SCAN+rVV10 single points on the same structures for 1099 steps of smaller fragments without spin. Its barriers differed from our DFT code's by a mean 0.004 eV (0.6% of their mean size), and by at most 0.03."], "outcome": "The top is a saddle that was converged on DFT's forces, with a negative curvature along its mode. DFT relaxations from its two sides gave the structures before and after it. Those could stop at 0.05 eV/Å, so either may be a shelf and no true minimum.", "top_above_the_reactants_eV": {"rev-vdW-DF2": 1.42, "r²SCAN+rVV10": 1.46, "optB88-vdW": 1.47, "RPBE": 1.63, "range": "0.21 eV, 14% of their mean size (0.05 eV without RPBE)"}, "reaction_energy_eV": {"rev-vdW-DF2": 0.47, "r²SCAN+rVV10": 0.48, "optB88-vdW": 0.5, "RPBE": 0.61, "range": "0.14 eV, 27% of their mean size (0.03 eV without RPBE)", "signs": "agree"}, "rates": {"about": "By transition-state theory, at kT/h over the highest in free energy of the top and the two sides, with no tunnelling, diffusion or count of equivalent paths. Where two fragments meet, a constant is per site, and is to be multiplied by both coverages. The adsorbate's atoms vibrate harmonically on a rigid slab, with imaginary modes and those under 50 cm⁻¹ raised to that, which understates the entropy of what is loosely bound.", "°C": [200, 300, 400], "forward": {"rev-vdW-DF2_zero_point_change_to_the_top_eV": -0.08, "rev-vdW-DF2_prefactor_over_the_top_at_300_°C_per_s": "2.9e+12", "log10_rate_constant_per_s": {"rev-vdW-DF2": [-1.8, 0.7, 2.5], "r²SCAN+rVV10": [-2.3, 0.3, 2.2], "optB88-vdW": [-2.4, 0.3, 2.1], "RPBE": [-4.1, -1.1, 0.9], "range": [2.3, 1.8, 1.6], "range_without_RPBE": [0.6, 0.4, 0.4]}}, "backward": {"rev-vdW-DF2_zero_point_change_to_the_top_eV": -0.01, "rev-vdW-DF2_prefactor_over_the_top_at_300_°C_per_s": "4.9e+12", "log10_rate_constant_per_s": {"rev-vdW-DF2": [2.7, 4.5, 5.7], "r²SCAN+rVV10": [2.3, 4.2, 5.4], "optB88-vdW": [2.4, 4.2, 5.5], "RPBE": [1.9, 3.8, 5.1], "range": [0.8, 0.7, 0.6], "range_without_RPBE": [0.4, 0.3, 0.3]}}}, "in_rev-vdW-DF2": {"apart": {"HCOO*": "O to 1 Ir (×2)", "HCO*": "C to 1 Ir; O to 1 Ir", "O*": "O to 3 Ir"}, "along_the_path": {"before": {"eV_against_the_top_on_the_structures_mesh": -1.39, "parting_O1–C2_Å": 1.27, "bonded": "O to 1 Ir (×2)"}, "top": {"eV_against_the_top_on_the_structures_mesh": 0.0, "parting_O1–C2_Å": 1.73, "bonded": "O to 3 Ir; C to 1 Ir; O to 1 Ir"}, "after": {"eV_against_the_top_on_the_structures_mesh": -0.81, "parting_O1–C2_Å": 2.97, "bonded": "O to 3 Ir; C to 2 Ir; O to 1 Ir"}}, "at_the_top": {"bonds_to_the_slab_Å": {"O1–Ir(s)": [2.06, 2.2, 2.29], "C2–Ir(s)": [2.05], "O4–Ir(s)": [2.14]}, "own_bonds_Å": {"O1–C2": 1.73, "C2–H3": 1.1, "C2–O4": 1.27}, "bader_charge_e": -0.84, "bader_charges_e": {"O1": -0.77, "C2": 0.85, "H3": 0.12, "O4": -1.03}, "work_function_eV": {"clean": 5.75, "with_it": 5.49}, "d_band_centre_of_the_bonded_atoms_when_clean_eV": -2.13, "largest_move_of_a_slab_atom_Å": 0.17, "wavenumbers_cm-1": "373i 161 229 260 365 410 488 610 933 1177 1321 2994", "structure_Å": "O1 0.00 0.00 1.47; C2 1.02 1.28 2.01; H3 1.47 0.84 2.91; O4 0.42 2.39 2.08; Ir(s) 1.60 0.68 0.14; Ir(s) 0.14 -1.76 0.02; Ir(s) -1.32 0.65 0.03; Ir(s) 0.14 3.03 0.06"}}, "run_times": ["a search for a fragment's poses with the learned potential PET-MAD (100 atoms): 821 s on 16 vCPUs (AMD EPYC).", "a search for a step's saddles with the learned potential PET-MAD (100 atoms): 1,536 s on 16 vCPUs (AMD EPYC).", "rev-vdW-DF2 search for a saddle and its ends in our DFT code, with the learned potential PET-MAD choosing the steps, 2 runs (100 atoms): 1,000 to 1,419 s each on 16 vCPUs (AMD EPYC).", "rev-vdW-DF2 relaxation of a slab in our DFT code (96 atoms): 58 s on 16 vCPUs (AMD EPYC).", "rev-vdW-DF2 single point on a slab in our DFT code, with a search for lower electronic states, 3 runs (96 to 100 atoms): 30 to 633 s each on 16 vCPUs (AMD EPYC).", "r²SCAN+rVV10 single point on a slab in our DFT code, with a search for lower electronic states, 2 runs (96 to 100 atoms): 206 to 349 s each on 16 vCPUs (AMD EPYC).", "optB88-vdW single point on a slab in our DFT code, with a search for lower electronic states, 2 runs (96 to 100 atoms): 52 to 123 s each on 16 vCPUs (AMD EPYC).", "RPBE single point on a slab in our DFT code, with a search for lower electronic states, 2 runs (96 to 100 atoms): 39 to 87 s each on 16 vCPUs (AMD EPYC).", "searches for saddles and their ends with a learned potential, and not DFT (100 atoms): 6 s on one shared H100.", "rev-vdW-DF2 force constants of an adsorbate by finite differences in our DFT code (100 atoms): 847 s on 16 vCPUs (AMD EPYC)."]}